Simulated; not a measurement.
{"formula": "ZnHfN2", "space_group": "I-42d", "property": "Pockels effect", "method": {"name": "r²SCAN perturbation theory for χ⁽²⁾, the Raman tensors, the Born charges and the vibrations at Γ, in a clamped cell at 0 K and at low optical frequency", "program": "The DFT code, with our own scripts for combining those by Veithen, Gonze and Ghosez's formula", "known_error": "In our tests on ten bulk crystals with gaps over 1.5 eV in r²SCAN, a main entry was typically 16% from the measured one and 0.6 to 1.3 times it, but three or four times off against films of AlN and GaN, and other entries were rougher."}, "notes": ["r is in Voigt's notation, with x, y and z along a, b and c. Symmetry gives the entries that aren't listed, and all change sign in the inverted crystal.", "Each largest value is over all polarisations of the light and directions of the field. The field's sense, which isn't given, is the one that makes r positive, and its parts' signs follow that.", "A field E changes the refractive index n by −n³rE/2.", "The values leave out spin–orbit coupling.", "The remaining notes are on the crystal's structure and ground state.", "The gap in r²SCAN is typically 20 to 30% too narrow, by our tests."], "structure": {"cell": {"a": 4.701, "c": 9.727}, "sites": [["Zn", "4a", 0, 0, 0], ["Hf", "4b", 0, 0, 0.5], ["N", "8d", 0.2535, 0.25, 0.125]], "relaxed_in": "r²SCAN", "starting_structure": "a calculated one from the Alexandria database"}, "values": {"largest_r_pm_per_V": 3.76, "largest_n3r_pm_per_V": 58.8, "largest_n3r_over_the_permittivity_along_the_field_pm_per_V": 5.16, "of_the_largest_r": {"light_polarised": "at θ = 58° from z and φ = 45° from x", "field": "at θ = 49° from z and φ = 45° from x", "electrons_part_pm_per_V": 2.79, "ions_part_pm_per_V": 0.97, "clamped_permittivity_along_the_field": 11.4, "vibrations_that_give_most": [{"frequency_cm-1": 608, "part_pm_per_V": 0.51, "kinetic_energy": "94% on N"}, {"frequency_cm-1": 579, "part_pm_per_V": 0.5, "kinetic_energy": "92% on N"}, {"frequency_cm-1": 400, "part_pm_per_V": -0.16, "kinetic_energy": "93% on N"}]}, "r_pm_per_V": {"r63": -3.45, "r41": -3.14}, "electrons_parts_pm_per_V": {"r63": -2.5, "r41": -2.38}, "ions_parts_pm_per_V": {"r63": -0.96, "r41": -0.76}, "refractive_indices_for_light_polarised": {"across c": 2.483, "along c": 2.543}}, "ground_state": {"method": "r²SCAN", "program": "dft", "energy_above_hull_meV_per_atom": 86, "magnetic_order": "none"}, "notes_on_the_results": {"notes": ["The electrons' response keeps r²SCAN's own gap, which is about 2.6 eV on its k-mesh, though a mesh can miss the band edges. The cell is clamped, as above its acoustic resonances, so the part that a piezoelectric strain adds is left out.", "The product n³r is largest for about the same light and field as r.", "The ratio of n³r to the clamped permittivity along the field is largest for about the same light and field as r.", "The remaining notes are on the crystal's structure and ground state.", "The crystal lies 86 meV per atom above another structure of this formula, one from the Materials Project in space group P3m1."]}, "run_times": {"this_property": ["r²SCAN DFPT Raman tensors and χ⁽²⁾ with their ground state (8 atoms, 4×4×4 k-mesh, 5×5×5 k-mesh for the density and further k-points of its own for the field's response): 18 s on 16 vCPUs (AMD EPYC).", "r²SCAN DFPT Γ-point phonons, permittivity and Born charges with their ground state (8 atoms, 75 k-points, further k-points of its own for the field's response): 52 s on 4 vCPUs (Intel Xeon).", "Together these used 8.3 vCPU-minutes."]}}